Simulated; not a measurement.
{"formula": "K2Fe2Br7", "space_group": "P-1", "property": "relaxed structure and formation energy", "method": {"name": "r²SCAN+U+rVV10 (U = 2.5 eV on Fe)", "program": "dft", "known_error": "On oxides and halides with a U in our tests, it missed measured formation enthalpies by 0.03 eV per atom and volumes by 2% on average. Its competing phases and elements may have used any of our builds. Put on one zero, their energies agreed within 0.13 meV per atom in nine of ten, but about one magnetic run in fifty ended in another state."}, "notes": ["A learned potential took the relaxation's first steps, and DFT finished it. No distortion of lower symmetry was looked for, except any that an order of spins or orbitals brings, so the crystal may be unstable against one.", "The hull is built from a list of measured and predicted phases of these elements, in the same method. Most of those were relaxed by a learned potential and then loosely by DFT, which in a few left the potential's cell as it was.", "The energies of the metals with a U, and of O₂, F₂ and Cl₂, each have a shift that is fitted to measured formation enthalpies.", "A label such as K1 counts that element's sites, in the structure's order.", "The formation energy is relative to bcc K, Fe's fitted energy and solid Br₂.", "Our list of phases has no other structure of this formula, so none was compared.", "Its gap is called direct or indirect in the zone of the magnetic cell, which is twice as large as the crystal's primitive cell and folds its bands.", "In our tests on five chlorides and bromides, the gap in r²SCAN with a U was up to 1.5 eV too narrow.", "r²SCAN+U+rVV10 can choose the wrong magnetic order, or give one to a crystal that really has none.", "With a U, an order of the d orbitals can distort a crystal far more than it really does."], "caution": "Some of these results are doubtful; see the notes after them.", "structure": {"cell": {"a": 7.12, "b": 10.46, "c": 11.088, "alpha": 69.47, "beta": 78.13, "gamma": 71.24}, "sites": [["K", "2i", 0.1514, 0.4374, 0.2929], ["K", "2i", 0.2639, 0.0075, 0.7482], ["Fe", "2i", 0.1956, 0.8563, 0.4551], ["Fe", "2i", 0.3609, 0.2866, 0.9009], ["Br", "2i", 0.0423, 0.1166, 0.3374], ["Br", "2i", 0.044, 0.2432, 0.9454], ["Br", "2i", 0.0577, 0.6958, 0.4099], ["Br", "2i", 0.3454, 0.4982, 0.7307], ["Br", "2i", 0.3965, 0.8976, 0.1658], ["Br", "2i", 0.4702, 0.3045, 0.0802], ["Br", "2i", 0.487, 0.186, 0.4739]], "relaxed_in": "r²SCAN+U+rVV10 (U = 2.5 eV on Fe)", "before_relaxation": {"source": "a calculated one from the Alexandria database", "space_group": "C2/m", "cell": {"a": 10.356, "b": 12.93, "c": 6.848, "beta": 99.84}, "sites": [["K", "4g", 0, 0.2961, 0], ["Fe", "4i", 0.2227, 0, 0.4232], ["Br", "2c", 0, 0, 0.5], ["Br", "4i", 0.3696, 0, 0.7293], ["Br", "8j", 0.2445, 0.1532, 0.2379]]}}, "values": {"formation_energy_eV_per_atom": -1.176, "energy_above_hull_meV_per_atom": 38, "band_gap_eV": 1.56, "gap_is_direct": true, "least_direct_gap_eV": 1.56, "density_g_per_cm3": 3.42, "volume_Å3_per_atom": 33.1, "magnetic_order": "antiferromagnetic", "kind_of_order_is_decided_in_this_method": false, "net_moment_μB_per_formula_unit": 0.0, "dimensions_of_bonding": 3, "is_polar": false, "nearest_neighbours_Å": {"Fe–Br": 2.34, "K–Br": 3.22}, "neighbours": {"K1": "8 Br at 3.22 to 3.80 Å", "K2": "7 Br at 3.30 to 3.63 Å [1 more Br at 4.20 Å]", "Fe1": "5 Br (4 at 2.40 to 2.61 and 1 at 3.17 Å) [distorted FeBr₅ trigonal bipyramid]", "Fe2": "4 Br (1 at 2.34 and 3 at 2.36 Å) [FeBr₄ tetrahedron, angles 107 to 114°]", "Br1": "2 Fe at 2.55 and 2.61 Å (90° apart) and 2 K at 3.30 and 3.53 Å", "Br2 and Br4": "1 Fe at 2.34 to 2.36 Å and 2 K at 3.43 to 3.80 Å", "Br3 and Br7": "1 Fe at 2.40 to 2.43 Å and 3 K at 3.22 to 3.56 Å", "Br5": "2 Fe at 2.36 and 3.17 Å and 1 K at 3.30 Å", "Br6": "1 Fe at 2.36 Å and 2 K at 3.27 and 3.32 Å"}, "shortest_distances_of_other_pairs_Å": {"Fe–Fe": 3.66, "K–Fe": 3.95}, "lowest_mixture_of_other_formulas": [{"formula": "KFeBr4", "space_group": "Pnna", "share_of_atoms": 0.545, "formation_energy_eV_per_atom": -1.126, "structure_is_by_analogy": true}, {"formula": "KFeBr3", "space_group": "Pnma", "share_of_atoms": 0.455, "formation_energy_eV_per_atom": -1.32, "structure_is_from": "the Materials Project"}], "energy_above_that_mixture_meV_per_atom": 38}, "notes_on_the_results": {"notes": ["The crystal's relaxation began in space group C2/m with 11 atoms in the primitive cell, and didn't keep that symmetry.", "Through its 5 Br, Fe1 shares an edge with 1 Fe, and a corner with 1 Fe (Fe–Br–Fe 123°). Through its 4 Br, Fe2 shares a corner with 1 Fe (Fe–Br–Fe 123°). That count leaves out K.", "The magnetic order is undecided, since the orders that were compared may have ended in different structures or states.", "The pattern of the opposed spins is in doubt, since the order that was lowest in rougher runs seems to lack a change of structure by which the ground state gained.", "Against the structure on which the magnetic orders were first compared, the lowest one's relaxation strains the crystal by up to 14.9% and shifts atoms by up to 1.83 Å.", "Occupations of the d shells' natural orbitals, out of 1 for each spin, with U = 2.5 eV on Fe: Fe1, majority 1.00 × 4, 0.99 and minority 0.99, 0.13, 0.09, 0.06, 0.04; Fe2, majority 1.00 × 5 and minority 0.28 × 2, 0.25, 0.13, 0.11.", "The electrons with a U may settle in several states, and this is the lowest that a search found in this cell. The orbitals with a U have less symmetry than the starting structure, and the atoms were free to follow."]}, "run_times": {"relaxation_and_ground_state": ["The learned potential PET-OMat, first guess at the structure, which DFT may not use (11 atoms): 8 s on 4 vCPUs (Intel Xeon).", "r²SCAN+U+rVV10 single point, 6 runs (spin-polarised): from 79 s (11 atoms, 24 k-points) to 8.4 min (22 atoms, 8 k-points, light settings) on 4 vCPUs, summing to 23 min.", "r²SCAN+U+rVV10 single point, 20 runs (spin-polarised, light settings): from 16 s (11 atoms, 45 k-points) to 3.5 min (22 atoms, 24 k-points) on 16 vCPUs, summing to 23 min.", "r²SCAN+U+rVV10 search for the lowest filling of the orbitals, 2 runs (spin-polarised, light settings): 3.7 min (22 atoms, 4 k-points) and 4.5 min (11 atoms, 8 k-points) on 4 vCPUs (Intel Xeon).", "r²SCAN+U+rVV10 search for the lowest filling of the orbitals (44 atoms, 4 k-points, spin-polarised, light settings): 71 s on 16 vCPUs (Intel Xeon).", "r²SCAN+U+rVV10 single point, 7 runs: from 7 s (11 atoms, 16 k-points, light settings) to 34 s (22 atoms, 8 k-points, spin-polarised, light settings) on 4 vCPUs, summing to 2.6 min.", "r²SCAN+U+rVV10 single point, 36 runs (spin-polarised): from 5 s (11 atoms, 48 k-points, light settings) to 2.1 min (22 atoms, 60 k-points) on 16 vCPUs, summing to 12 min.", "r²SCAN+U+rVV10 relaxation, 17 runs (spin-polarised): from 5 s (11 atoms, 24 k-points, 2 steps) to 18 min (22 atoms, 36 k-points, 23 steps) on 16 vCPUs, summing to 29 min.", "r²SCAN+U+rVV10 relaxation, with its SCF unconverged (11 atoms, 48 k-points, spin-polarised): 83 s on 16 vCPUs (AMD EPYC).", "r²SCAN+U+rVV10 relaxation, stopped by an error (11 atoms, 48 k-points, spin-polarised, 30 steps): 19 min on 16 vCPUs (AMD EPYC).", "r²SCAN+U+rVV10 single point, 38 runs (spin-polarised): from 6 s (11 atoms, 36 k-points, light settings) to 3.1 min (44 atoms, 36 k-points) on 16 vCPUs (Intel Xeon), summing to 30 min.", "r²SCAN+U+rVV10 single point, 2 runs (11 atoms): 11 s (36 k-points, light settings) and 2.4 min (30 k-points, spin-polarised) on 4 vCPUs (Intel Xeon).", "r²SCAN+U+rVV10 relaxation, 2 runs (44 atoms, 8 k-points, spin-polarised, 2 steps): 35 s to 3.3 min each on 16 vCPUs (Intel Xeon).", "r²SCAN+U+rVV10 relaxation, 2 runs (11 atoms, spin-polarised): 69 s (60 k-points, 2 steps) and 2.3 min (30 k-points, 10 steps) on 4 vCPUs (Intel Xeon).", "r²SCAN+U+rVV10 single point with band energies, 2 runs (44 atoms, 36 k-points, spin-polarised): 3.2 min (bands at 45 k-points) and 3.6 min (bands at 53 k-points) on 16 vCPUs (Intel Xeon).", "Together these used 36 vCPU-hours."]}}